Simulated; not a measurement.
{"formula": "Bi2Ti3(PO4)6", "space_group": "R3", "property": "refractive index and optical absorption", "method": {"name": "r²SCAN by independent particles, moved to HSE06's gap, without excitons, local fields, phonons or spin–orbit coupling", "program": "dft", "known_error": "In our tests on 54 crystals with direct gaps over 1.2 eV, it missed the refractive index measured below the gap by 3% on average, while Abbe numbers were about a quarter too high, and absorption near the edge was often only half the measured."}, "notes": ["If p, d or f levels of Bi form a band edge, spin–orbit coupling mixes them, which can brighten a weak or forbidden transition, though not one that parity forbids.", "The onsets share the error of HSE06's gap. In our tests on 35 oxides of early transition metals to which it gave over 4 eV, HSE06's gap was always wider than the measured one, mostly an edge of absorption, by 1.0 eV on average.", "Coordinates of k are in the reciprocal axes of the conventional cell."], "values": {"refractive_index_at_long_wavelengths": 1.88, "electronic_permittivity": 3.55, "refractive_index_at_589_nm": 1.94, "refractive_index_at_589_nm_by_polarisation": {"across c": 1.93, "along c": 1.94}, "birefringence_at_long_wavelengths": 0.011, "birefringence_at_589_nm": 0.011, "abbe_number": 23, "onset_of_direct_absorption_at_1_per_μm_eV": 4.12, "onset_above_band_gap_eV": 0.02, "onset_of_direct_absorption_at_10_per_μm_eV": 4.45, "direct_absorption_at_589_nm_per_μm": 0, "efficiency_of_an_ideal_solar_cell_0.5_μm_thick_by_direct_absorption_percent": 0.0}, "structure": {"cell": {"a": 8.387, "c": 22.647}, "sites": [["Bi", "3a", 0, 0, -0.0007], ["Bi", "3a", 0, 0, 0.4687], ["Ti", "3a", 0, 0, 0.1552], ["Ti", "3a", 0, 0, 0.6375], ["Ti", "3a", 0, 0, 0.838], ["P", "9b", -0.0013, 0.3528, 0.5791], ["P", "9b", 0.0187, 0.7263, 0.742], ["O", "9b", 0.0073, 0.4535, 0.635], ["O", "9b", 0.0215, 0.8372, 0.0811], ["O", "9b", 0.0454, 0.826, 0.6832], ["O", "9b", 0.078, 0.8665, 0.7912], ["O", "9b", 0.0863, 0.8489, 0.4156], ["O", "9b", 0.1544, 0.4741, 0.8646], ["O", "9b", 0.1852, 0.46, 0.2531], ["O", "9b", 0.1926, 0.4471, 0.5516]], "relaxed_in": "r²SCAN", "starting_structure": "a calculated one from the Alexandria database"}, "ground_state": {"method": "r²SCAN", "program": "dft", "energy_above_hull_meV_per_atom": 66, "magnetic_order": "none"}, "notes_on_the_results": {"notes": ["Every transition is moved up by 1.13 eV, which makes the least direct gap 4.12 eV, as in HSE06. That is also its band gap, to within 0.02 eV.", "The transition across r²SCAN's least direct gap, at the zone-boundary point k = (0, 0.5, 1), is weak: its Kane energy 2|p|²/m is 0.06 eV, as a mean over polarisations (0.07 across c and 0.04 along c). The first transition at that point whose mean Kane energy is 1 eV or more lies 2.51 eV higher.", "Up to 11 eV, the mean ε₂, smoothed by 0.1 eV, has peaks of 2.4 at 4.7 eV, 2.9 at 5.2 eV, 3.1 at 6.7 eV and 3.4 at 8.8 eV.", "Spin–orbit coupling, which is left out, narrows the band gap by 0.09 eV, but hardly changes the least direct one.", "The remaining notes are on the crystal's structure and ground state.", "Without spin–orbit coupling, a wide gap in r²SCAN of an oxide of Bi is typically within about 10% of the measured edge of absorption."]}, "run_times": {"this_property": ["HSE06 single point with band energies (35 atoms, 25 k-points, bands at 4 k-points): 84 s on 16 vCPUs (AMD EPYC).", "r²SCAN single point with independent-particle optics (35 atoms, 50 k-points, 236 bands, k·p interpolation between the k-points): 46 s on 16 vCPUs (AMD EPYC).", "r²SCAN single point with independent-particle optics (35 atoms, 50 k-points, 1 k-point for the optics, 69 empty bands): 23 s on 16 vCPUs (AMD EPYC).", "Together these used 41 vCPU-minutes."]}}